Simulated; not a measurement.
{"formula": "MgHg3Te4", "space_group": "P-43m", "property": "Seebeck coefficient against doping and temperature", "of": {"carriers": "holes"}, "method": {"name": "Boltzmann equation at a constant relaxation time, on r²SCAN's bands with spin–orbit coupling and without rVV10", "program": "The DFT code and BoltzTraP2 26.3.1", "known_error": "In our tests on 18 doped crystals with gaps under 1 eV in r²SCAN, it missed 76 measured coefficients by 24 μV/K in the median, and nine in ten by under 100."}, "notes": ["BoltzTraP2 interpolated the bands from 63 k-points that symmetry leaves distinct, and misses further points near the edges by about 1 meV.", "The undoped values hang on the gap, and the coefficient above all on the assumption that electrons and holes have the same relaxation time. At 300 K they hold only for a perfect crystal, since a real one's defects can outnumber so few carriers.", "Each mass is that of one parabolic band with as many holes and the same conductivity or Seebeck coefficient. Those are of the holes alone, and count the undoped crystal's own among them.", "While one sign of carrier conducts, the coefficient depends on how the relaxation time changes with energy, and not on its length. The second set of values has scattering in proportion to the density of states, which in doped crystals missed measurements by more, nearly always falling short, and sometimes had the wrong sign.", "Doping only moves the Fermi level in the static crystal's bands, which is crude at 10²¹ per cm³. Phonon drag and polarons are left out, and whether the crystal can be so doped or so heated isn't calculated.", "The remaining notes are on the crystal's structure and ground state.", "The ground state's two gaps alone don't show whether spin–orbit coupling has inverted the bands.", "With spin–orbit coupling a gap in r²SCAN+rVV10 is usually too narrow, unless the bands are inverted, so it needn't be nearer the real one than the gap without."], "caution": "Some of these results are doubtful; see the notes after them.", "values": {"net_doping_per_cm3": [1e+18, 1e+19, 1e+20, 1e+21], "seebeck_coefficient_microvolt_per_K": {"300 K": [398, 267, 104, 31], "600 K": [-66, 284, 177, 63], "900 K": [-80, 106, 224, 93]}, "seebeck_coefficient_with_scattering_by_density_of_states_microvolt_per_K": {"300 K": [-345, 151, 67, 9], "600 K": [-128, -221, 62, 20], "900 K": [-79, -130, -96, 31]}, "conductivity_over_relaxation_time_1e18_per_ohm_m_s": {"300 K": [0.055, 0.51, 4.8, 38], "600 K": [0.36, 0.54, 4.6, 38], "900 K": [1.1, 0.94, 4.4, 37]}, "undoped_seebeck_coefficient_microvolt_per_K": {"300 K": -214, "600 K": -122, "900 K": -94}, "undoped_seebeck_coefficient_with_scattering_by_density_of_states_microvolt_per_K": {"300 K": -209, "600 K": -99, "900 K": -72}, "undoped_conductivity_over_relaxation_time_1e18_per_ohm_m_s": {"300 K": 0.051, "600 K": 0.46, "900 K": 1.2}, "undoped_carriers_of_each_sign_per_cm3": {"300 K": 6.2e+16, "600 K": 9.1e+17, "900 K": 3.3e+18}, "fermi_level_below_the_valence_band_top_eV": {"300 K": [-0.07, -0.01, 0.09, 0.37], "600 K": [-0.18, -0.08, 0.06, 0.36], "900 K": [-0.26, -0.17, 0.02, 0.34]}, "conductivity_mass_in_electron_masses": {"300 K": [0.55, 0.55, 0.58, 0.74], "600 K": [0.59, 0.59, 0.61, 0.75], "900 K": [0.63, 0.63, 0.65, 0.77]}, "seebeck_mass_in_electron_masses": {"300 K": [0.78, 0.78, 0.81, 1.0], "600 K": [0.82, 0.82, 0.85, 1.1], "900 K": [0.87, 0.87, 0.9, 1.1]}, "highest_power_factor_over_relaxation_time_1e10_W_per_m_K2_s": {"300 K": 5.3, "600 K": 15, "900 K": 32}, "doping_at_that_power_factor_per_cm3": {"300 K": 7e+19, "600 K": 2e+20, "900 K": 1e+21}, "seebeck_coefficient_at_that_power_factor_microvolt_per_K": {"300 K": 129, "600 K": 121, "900 K": 93}, "with_a_coefficient_of_at_least_100_microvolt_per_K": {"highest_power_factor_over_relaxation_time_1e10_W_per_m_K2_s": {"900 K": 31}, "doping_at_that_power_factor_per_cm3": {"900 K": 8e+20}, "seebeck_coefficient_at_that_power_factor_microvolt_per_K": {"900 K": 100}}, "gap_of_these_bands_eV": 0.16}, "structure": {"cell": {"a": 6.504}, "sites": [["Mg", "1a", 0, 0, 0], ["Hg", "3c", 0, 0.5, 0.5], ["Te", "4e", 0.2473, 0.2473, 0.2473]], "relaxed_in": "r²SCAN+rVV10", "starting_structure": "a calculated one, made by putting other elements into a structure from the Materials Project or the Crystallography Open Database and relaxing it with the learned potential PET-OMat"}, "ground_state": {"method": "r²SCAN+rVV10", "program": "dft", "energy_above_hull_meV_per_atom": 13, "magnetic_order": "none"}, "notes_on_the_results": {"notes": ["The undoped crystal's own electrons and holes change the coefficient by 10 μV/K or more up to 10¹⁸ per cm³ at 300 K, up to 10¹⁹ at 600 K and up to 10¹⁹ at 900 K, and the second set's often at heavier doping and lower temperature too. Those values, of which some even have their sign reversed, hang on the gap, and on giving electrons and holes the same relaxation time. r²SCAN usually makes a gap too narrow. HSE06 gives these bands a gap of 0.48 eV.", "The bands have a gap of 0.16 eV, against a gap of 0.40 eV without spin–orbit coupling.", "Within 0.3 eV of their top, the valence bands have maxima at Γ (one valley, shared by 2 bands).", "The highest power factor is sought among the dopings of 10¹⁷ to 10²¹ per cm³ that give the coefficient the carriers' own sign, and leave the Fermi level within 0.5 eV of the gap. At 900 K it is still rising at one of those limits. At 900 K its coefficient is under 100 μV/K in size, so the carriers' own conduction of heat would leave a poor thermoelectric.", "The remaining notes are on the crystal's structure and ground state.", "In r²SCAN+rVV10, a gap as narrow as this crystal's is often half the real one, or less."]}, "run_times": {"this_property": ["r²SCAN single point, 2 runs (8 atoms): 5 s (32 k-points) and 10 s (128 k-points) on 4 vCPUs (Intel Xeon 6975P-C).", "r²SCAN single point with band energies, 2 runs (8 atoms, 5×5×5 k-mesh): 12 s (bands at 8 k-points) and 26 s (bands at 36 k-points) on 4 vCPUs (Intel Xeon).", "r²SCAN+SOC single point with band energies, 4 runs (8 atoms, 5×5×5 k-mesh): from 15 s (bands at 7 k-points) to 35 s (bands at 46 k-points) on 16 vCPUs (AMD EPYC), summing to 91 s.", "BoltzTraP2, band interpolation and Boltzmann transport (8 atoms, 16 bands, 63 irreducible k-points): 6 s on 4 vCPUs (AMD EPYC).", "BoltzTraP2, band interpolation and search for valleys (8 atoms, 16 bands, 63 irreducible k-points): 5 s on 4 vCPUs (AMD EPYC).", "Together these used 29 vCPU-minutes."]}}